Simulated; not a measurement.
{"formula": "MnNiGe", "space_group": "P-62m", "property": "orbital make-up of the electronic states", "method": {"name": "r²SCAN, with Löwdin's projections of the states", "program": "our DFT code", "known_error": "In our tests on 61 crystals, our DFT code and VASP agreed within 0.05 eV on a centre and 1 point on a share nine times in ten, but another choice of orbitals often changes a share by 10 to 60% of itself, and typically moves a centre by 0.1 eV, or by 0.3 for an early metal's d and 0.7 for a metal's p."}, "notes": ["Our DFT code projects the states on free atoms' orbitals, made orthogonal by Löwdin's method, and our own script averages over energy, so counts and shares are approximate.", "A shell's centre is the mean energy of the middle 80% of its filled states, over all its element's atoms, and its marks are the means around their 10% and 90% points. Its count includes its share of the bonds, so a formally empty shell has one too.", "Energies are from the Fermi level, and states are counted down to −12 eV, or −17 for Ge 4s and Ge 4p. A shell may have gaps between its marks, so its centre is a mean and needn't be a level. Weight in a distant band can pull a mark far out, and the centre too.", "Densities of states are of both spins, and are converged to about 5%, except beside narrow peaks and in dips. Those at the Fermi level are averaged over about 0.1 eV, so beside a steep edge they take in its tail.", "The rest of the states lies in shells that aren't named, such as most elements' outer s, or in no orbital, as between the atoms. Most metals' empty p shells aren't projected on, so their neighbours' counts and shares take in part of that weight.", "The remaining notes are on the crystal's structure and ground state.", "r²SCAN can give a metal moments that are too large, or that the real one lacks, and can choose the wrong order.", "r²SCAN's large moments on Mn made several metals' volumes over 5% too large in our tests."], "caution": "The crystal's structure or ground state is in some doubt; see the notes after the results.", "values": {"filled_shells": {"Mn 3d": {"electrons_per_atom": 5.6, "centre_eV": -3.12, "lower_mark_eV": -4.9, "upper_mark_eV": -1.2}, "Ni 3d": {"electrons_per_atom": 8.9, "centre_eV": -2.28, "lower_mark_eV": -4.1, "upper_mark_eV": -1.1}, "Ge 4s": {"electrons_per_atom": 1.5, "centre_eV": -9.83, "lower_mark_eV": -11.3, "upper_mark_eV": -5.0}, "Ge 4p": {"electrons_per_atom": 3.4, "centre_eV": -4.13, "lower_mark_eV": -6.4, "upper_mark_eV": -1.2}}, "states_at_the_fermi_level_per_eV_per_atom": 0.49, "mean_states_per_eV_per_atom_in_ranges_from_the_fermi_level": {"−1.5 to 0 eV": 0.63, "−0.3 to 0 eV": 0.49, "0 to 0.3 eV": 0.41, "0 to 1.5 eV": 0.57}, "shares_at_the_fermi_level_percent": {"Ni 3d": 36, "Mn 3d": 33, "Ge 4p": 22, "Ge 4s": 2, "the rest": 7}, "states_at_the_fermi_level_per_eV_per_atom_of_its_element": {"Mn 3d": 0.48, "Ni 3d": 0.53, "Ge 4s": 0.032, "Ge 4p": 0.32}}, "structure": {"cell": {"a": 6.125, "c": 3.67}, "sites": [["Mn", "3f", 0.4251, 0, 0], ["Ni", "3g", 0.7527, 0, 0.5], ["Ge", "1a", 0, 0, 0], ["Ge", "2d", "1/3", "2/3", 0.5]], "relaxed_in": "r²SCAN", "starting_structure": "a calculated one from the Alexandria database"}, "ground_state": {"method": "r²SCAN", "program": "our DFT code", "energy_above_hull_meV_per_atom": 0, "magnetic_order": "ferromagnetic", "kind_of_order_is_decided_in_this_method": false}, "notes_on_the_results": {"notes": ["Within 1.5 eV of the Fermi level the density of states, per eV and atom and averaged over about 0.1 eV, is highest (1.75) at the lower end of that range. Within 1.5 eV of the Fermi level it is lowest (0.32) at +0.60 eV.", "The remaining notes are on the crystal's structure and ground state.", "The magnetic order is undecided, since the lowest states are too close to rank with confidence."]}, "run_times": {"this_property": ["Our DFT code, r²SCAN single point with density of states (9 atoms, 490 k-points, 3,042-point k-mesh for the density of states, spin-polarised): 51 s on 16 vCPUs (AMD EPYC)."]}}